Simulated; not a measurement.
{"formula": "Mg2SnSiP4", "space_group": "I-4", "property": "large polarons", "method": {"name": "r²SCAN, by Fröhlich's model and Feynman's solution of it, from the band masses, the Born charges and the vibrations at Γ", "program": "dft", "known_error": "In our tests on six simple semiconductors and halides, the electrons' coupling lay within 20% of the value that follows from measurements in five (listed by Devreese, arXiv:cond-mat/0004497) and was half of it in CuCl (whose measured phonon we took from memory), and holes, edges of d or f bands and compounds of Pb, Bi or Po weren't tested."}, "notes": ["Spin–orbit coupling is left out. Where an edge is made of the levels of Sn, other than s levels, it can change that carrier's mass severalfold, and the other values change with the mass.", "Masses are in electron masses, at the polar phonons' energy from each band edge, and α is the Fröhlich coupling. The model leaves out short-range forces, which can trap a carrier whatever its α.", "Here k is in the reciprocal vectors of the cell that is given.", "The remaining notes are on the crystal's structure and ground state.", "The gap in r²SCAN is typically 20 to 30% too narrow, by our tests."], "caution": "Some of these results are doubtful; see the notes after them.", "values": {"electron_frohlich_coupling": null, "electron_polaron_binding_meV": null, "electron_polaron_mass_m_e": null, "hole_frohlich_coupling": 0.514, "hole_polaron_binding_meV": 25, "hole_polaron_mass_m_e": 0.83, "mean_longitudinal_polar_phonon_meV": 48}, "structure": {"cell": {"a": 5.8, "c": 10.888}, "sites": [["Mg", "2a", 0, 0, 0], ["Mg", "2c", 0, 0.5, 0.25], ["Sn", "2b", 0, 0, 0.5], ["Si", "2d", 0, 0.5, 0.75], ["P", "8g", 0.2287, 0.273, 0.8661]], "relaxed_in": "r²SCAN", "starting_structure": "a calculated one from the Open Quantum Materials Database"}, "ground_state": {"method": "r²SCAN", "program": "dft", "energy_above_hull_meV_per_atom": 4, "magnetic_order": "none"}, "notes_on_the_results": {"notes": ["ε∞ is 7.97 and ε₀ is 10.5, and 1/ε∞ − 1/ε₀, as a mean over directions, is 0.0302. The longitudinal polar modes that screen most lie between 35 and 60 meV.", "Electrons, at Γ: the conductivity mass is 0.46, and α uses ⟨√m⟩² = 0.48. Summed over the polar modes, α is 0.36, and with a mean phonon of 48 meV the length √(ħ/2mω) is 12.9 Å. The polaron is bound by 17.1 meV, and its mass is 0.49. None of these numbers for the electrons counts as a value, since in r²SCAN another valley at the zone-boundary point k = (0, 0, 1), or a flat stretch of the band, lies within 0.05 eV of their edge, and the model leaves that out.", "Holes, at Γ: the conductivity mass is 0.74, and α uses ⟨√m⟩² = 0.99. Summed over the polar modes, α is 0.51, and with a mean phonon of 48 meV the length √(ħ/2mω) is 9.0 Å. The polaron is bound by 24.8 meV, and its mass is 0.83. With the band's anisotropy, the coupling adds to the polaron's mass, to first order, as α = 0.62 would in a round band. By direction and band, the masses run from about 0.24 to 3.8 or more, so one mass stands for them only roughly.", "Each band within 0.12 eV of an edge is calculated out to 0.4 Å⁻¹ from it, and interpolated smoothly between the calculated directions. The conductivity mass is from the carriers' mean squared speed in those bands, by Boltzmann's weights. Their kT is set to two fifths of the phonons' energy, so that a parabolic band's current would be carried at that energy.", "For the coupling and the range of masses, a band is taken as a parabola in each direction, which understates α and the polaron's mass where it flattens further out. Where it doesn't reach the phonons' energy, the parabola is fitted where it comes nearest to that, and is rough. In the coupling, a split-off band counts by its Boltzmann factor at 300 K, or is left out if it's over 0.04 eV away and flat in some direction. A polaron's mass is the conductivity mass times the factor that Feynman's whole solution gives for the ellipsoid that best fits its band."]}, "run_times": {"this_property": ["r²SCAN DFPT Γ-point phonons, permittivity and Born charges with their ground state (8 atoms, 75 k-points, 75-point k-mesh for the density and further k-points of its own for the field's response): 23 s on 16 vCPUs (AMD EPYC).", "r²SCAN single point with band energies, 5 runs (8 atoms, 4×4×4 k-mesh): from 7 s (bands at 3 k-points) to 50 s (bands at 169 k-points) on 4 vCPUs, summing to 88 s.", "Together these used 12 vCPU-minutes."]}}